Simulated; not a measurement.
{"formula": "Bi3Mg2Sb3O14", "space_group": "R-3m", "property": "band gap under pressure", "method": {"name": "r²SCAN, from cells of slightly less and more volume with the shape and atoms relaxed, at 0 K", "program": "dft", "known_error": "In our tests of r²SCAN on nine mostly stiff crystals without moments, the gap's dE/d ln V was on average 1.0 eV from the measured one and its dE/dP 7 meV per GPa, though a soft crystal's error per GPa can be many times that."}, "notes": ["The slopes leave out spin–orbit coupling, which can change them.", "The remaining notes are on the crystal's structure and ground state.", "With spin–orbit coupling a gap in r²SCAN is usually too narrow, so it needn't be nearer the real one than the gap without."], "structure": {"cell": {"a": 7.404, "c": 17.713}, "sites": [["Bi", "9d", 0.5, 0, 0.5], ["Mg", "3a", 0, 0, 0], ["Mg", "3b", 0, 0, 0.5], ["Sb", "9e", 0.5, 0, 0], ["O", "6c", 0, 0, 0.1113], ["O", "18h", 0.1345, 0.8655, 0.6866], ["O", "18h", 0.1426, 0.8574, 0.4419]], "relaxed_in": "r²SCAN", "starting_structure": "a guess, made by putting other elements into another crystal's structure, and relaxing or resizing it with learned potentials"}, "values": {"gap_slope_with_pressure_meV_per_GPa": 14.4, "gap_slope_with_log_volume_eV": -2.37, "least_direct_gap_slope_with_log_volume_eV": -2.8, "hydrostatic_bulk_modulus_GPa": 165}, "ground_state": {"method": "r²SCAN", "program": "dft", "energy_above_hull_meV_per_atom": 7, "band_gap_eV": 3.29, "band_gap_with_spin_orbit_eV": 2.8, "magnetic_order": "none"}, "notes_on_the_results": {"notes": ["With 2% less and more volume (steps of 0.02 in ln V), and the shape and atoms relaxed, the pressure changes by +3.44 and −3.15 GPa, which is a bulk modulus of 165 GPa. Each 1% of volume changes a by 0.34% and c by 0.31%.", "The r²SCAN gap changes by +45 meV when squeezed and by −50 meV when stretched, so dE/d ln V is −2.37 eV and dE/dP is 14.4 meV per GPa.", "The least direct gap changes by +53 meV when squeezed and by −59 meV when stretched, so its dE/d ln V is −2.80 eV and its dE/dP is 17.0 meV per GPa.", "The remaining notes are on the crystal's structure and ground state.", "Without spin–orbit coupling, a wide gap in r²SCAN of an oxide of Bi is typically within about 10% of the measured edge of absorption."]}, "run_times": {"this_property": ["r²SCAN relaxation in a fixed cell, 5 runs (22 atoms, 5×5×5 k-mesh): from 7 s (1 step) to 16 s (4 steps) on 16 vCPUs (AMD EPYC), summing to 58 s.", "r²SCAN single point with band energies, 3 runs (22 atoms): from 14 s (3×3×3 k-mesh, bands at 14 k-points) to 17 s (50 k-points, bands at 15 k-points) on 4 vCPUs (AMD EPYC), summing to 47 s.", "Together these used 19 vCPU-minutes."]}}